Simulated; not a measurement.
{"formula": "Ba2GaGeP", "space_group": "P2_1/m", "property": "band gap under pressure", "method": {"name": "r²SCAN+rVV10, from cells of slightly less and more volume with the shape and atoms relaxed, at 0 K", "program": "dft", "known_error": "In our tests of r²SCAN on nine mostly stiff crystals without moments, the gap's dE/d ln V was on average 1.0 eV from the measured one and its dE/dP 7 meV per GPa, though a soft crystal's error per GPa can be many times that."}, "caution": "Some of these results are doubtful; see the notes after them.", "structure": {"cell": {"a": 7.797, "b": 4.361, "c": 9.863, "beta": 107.28}, "sites": [["Ba", "2e", 0.1976, 0.25, 0.4078], ["Ba", "2e", 0.2322, 0.25, 0.9582], ["Ga", "2e", 0.5163, 0.25, 0.7392], ["Ge", "2e", 0.6599, 0.25, 0.2991], ["P", "2e", 0.8231, 0.25, 0.8245]], "relaxed_in": "r²SCAN+rVV10", "starting_structure": "a calculated one, made by putting other elements into a structure from the Materials Project or the Crystallography Open Database and relaxing it with the learned potential PET-OMat"}, "values": {"gap_slope_with_pressure_meV_per_GPa": -13.9, "gap_slope_with_log_volume_eV": 0.44, "least_direct_gap_slope_with_log_volume_eV": 1.55, "hydrostatic_bulk_modulus_GPa": 31.9}, "ground_state": {"method": "r²SCAN+rVV10", "program": "dft", "energy_above_hull_meV_per_atom": 49, "band_gap_eV": 0.12, "magnetic_order": "none"}, "notes_on_the_results": {"notes": ["With 1% less and more volume (steps of 0.01 in ln V), and the shape and atoms relaxed, the pressure changes by +0.33 and −0.31 GPa, which is a bulk modulus of 31.9 GPa. Each 1% of volume changes a by 0.52%, b by 0.23% and c by 0.24%, and the angles too.", "The r²SCAN+rVV10 gap changes by −4 meV when squeezed and by +5 meV when stretched, so dE/d ln V is 0.44 eV and dE/dP is −13.9 meV per GPa.", "The least direct gap changes by −16 meV when squeezed and by +15 meV when stretched, so its dE/d ln V is 1.55 eV and its dE/dP is −48.4 meV per GPa.", "A slope of under 1 eV in the volume is within the method's error, so even its sign is unsure.", "The remaining notes are on the crystal's structure and ground state.", "In r²SCAN+rVV10, a gap as narrow as this crystal's is often half the real one, or less."]}, "run_times": {"this_property": ["r²SCAN+rVV10 relaxation in a fixed cell, 9 runs (10 atoms, 120 k-points): from 6 s (1 step) to 32 s (5 steps) on 16 vCPUs, summing to 2.0 min.", "r²SCAN+rVV10 single point with band energies, 3 runs (10 atoms, 72 k-points, bands at 138 k-points): 11 to 16 s each on 16 vCPUs (AMD EPYC), summing to 42 s.", "Together these used 44 vCPU-minutes."]}}